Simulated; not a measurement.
{"material": "amorphous Ga₀.₈Y₀.₂O₁.₅ on GaN", "family": "amorphous insulators on GaN and silicon carbide", "design": {"channel": "GaN", "host": "Ga", "guest": "Y", "share": 0.2, "nitrogen": 0}, "what": "one periodic stack of amorphous Ga₀.₈Y₀.₂O₁.₅ and GaN(0001), with two interfaces", "formula": "Ga160Y10H18N120O84", "method": "Quenched from the melt with the learned potential PET-MAD, and partly relaxed in r²SCAN with the channel's inner planes held. The barriers use this stack's line-up, HSE06 edges for the channel, and dielectric-dependent PBE0 edges for the vibrating glass. The channel is two mirrored halves, whose backs are capped with hydrogen and face each other across a gap.", "check_against_measurements": {"summary": "Barriers for holes were compared with 18 photoemission values from three groups, mostly of simple oxides on GaN. A change of insulator within one group's values was 0.63 eV off, against 1.03 eV for predicting no change, but among the metal oxides alone it was hardly better than predicting no change. Barriers for electrons failed the same check (1.6 eV off, no better than no change), and oxynitrides, the interface's own dipole and the other properties are unchecked.", "properties": {"barrier for holes": {"bar": "missed, with an error in a change of 0.63 eV, where 0.5 was allowed and predicting no change gives 1.03", "least_change_taken_as_resolved": "0.65 eV"}}, "failed": {"barrier for electrons": "an error in a change of 1.63 eV, against a bar of 0.50 and 1.60 for predicting no change"}}, "known_limit": "Against 12 measured cases on GaN and SiC, ten of this method's conduction edges were within about 0.8 eV, as often high as low. MgO's was about 3 eV too low, and that of an oxide of Al and Ti 1.5 eV too high. So a change in the barrier for electrons between insulators was no better than predicting none.", "caveats": ["By our own rule, a cell is partly crystallised if its cations' strongest Bragg peak is over half a perfect crystal's. Glassy ones have 0.15 to 0.4 of it, and some lie between.", "The hybrid's gaps of these glasses can miss those of real films by about 2 eV either way. Silica's is 9.9 eV against a measured 8.9 (Afanas'ev and Stesmans, 2000), and MgO's barriers on GaN are 2.3 eV for holes and 0.1 for electrons, against a measured 1.2 and 2.8 (Supardan and colleagues, 2019)."], "against_photoemission": "This very pair wasn't compared. In the check's Ga₂O₃ on GaN, the insulator's conduction edge over the channel's valence edge is 0.38 eV below one group's measured value, and the barrier for holes is within 0.1 eV of one group's measured value. This design may miss by another amount.", "quench_ps": 14.4, "partly_crystallised": false, "strongest_bragg_peak_of_the_cations": 0.153, "barriers_ev": {"electrons": 0.317, "holes": 1.436}, "r2scan_gap_at_one_k_point_ev": 2.023, "largest_force_left_ev_angstrom": 0.151, "structure_from_learned_potential": {"lattice_angstrom": [[9.567, 5.524, 0.0], [-9.567, 5.524, 0.0], [0.0, 0.0, 46.716]], "sites_fractional": [["Ga", 0.0048, 0.5, 0.6003], ["Ga", 0.1716, 0.8362, 0.5981], ["Ga", 0.002, 0.0008, 0.6005], ["Ga", 0.1728, 0.3364, 0.5992], ["Ga", 0.3395, 0.6709, 0.5997], ["Ga", 0.334, 0.1704, 0.6001], ["Ga", 0.5068, 0.5038, 0.5999], ["Ga", 0.6712, 0.8389, 0.5994], ["Ga", 0.5033, 0.0041, 0.5989], ["Ga", 0.666, 0.3326, 0.6028], ["Ga", 0.8382, 0.6687, 0.6014], ["Ga", 0.8391, 0.1707, 0.6008], ["N", 0.1711, 0.6669, 0.5863], ["N", 0.3368, 0.0048, 0.586], ["N", 0.1668, 0.1668, 0.5864], ["N", 0.3403, 0.5051, 0.5868], ["N", 0.5026, 0.8361, 0.5861], ["N", 0.5029, 0.3355, 0.5867], ["N", 0.6732, 0.672, 0.5869], ["N", 0.8384, 0.0046, 0.5865], ["N", 0.6725, 0.1716, 0.5874], ["N", 0.8355, 0.4992, 0.5882], ["N", 0.0019, 0.8344, 0.5867], ["N", 0.0046, 0.3352, 0.5863], ["Ga", 0.1671, 0.6661, 0.5447], ["Ga", 0.3339, 0.001, 0.5446], ["Ga", 0.1665, 0.1663, 0.5448], ["Ga", 0.3344, 0.5008, 0.5448], ["Ga", 0.5002, 0.8335, 0.5446], ["Ga", 0.5007, 0.3334, 0.5452], ["Ga", 0.6678, 0.6674, 0.5451], ["Ga", 0.8344, 0.0011, 0.5449], ["Ga", 0.6681, 0.1682, 0.5454], ["Ga", 0.8332, 0.4995, 0.5458], ["Ga", 0.9995, 0.8333, 0.545], ["Ga", 0.0003, 0.3333, 0.5449], ["N", 0.0, 0.5, 0.5313], ["N", 0.1667, 0.8333, 0.5313], ["N", 0.0, 0.0, 0.5313], ["N", 0.1667, 0.3333, 0.5313], ["N", 0.3333, 0.6667, 0.5313], ["N", 0.3333, 0.1667, 0.5313], ["N", 0.5, 0.5, 0.5313], ["N", 0.6667, 0.8333, 0.5313], ["N", 0.5, 0.0, 0.5313], ["N", 0.6667, 0.3333, 0.5313], ["N", 0.8333, 0.6667, 0.5313], ["N", 0.8333, 0.1667, 0.5313], ["Ga", 0.0, 0.5, 0.4894], ["Ga", 0.1667, 0.8333, 0.4894], ["Ga", 0.0, 0.0, 0.4894], ["Ga", 0.1667, 0.3333, 0.4894], ["Ga", 0.3333, 0.6667, 0.4894], ["Ga", 0.3333, 0.1667, 0.4894], ["Ga", 0.5, 0.5, 0.4894], ["Ga", 0.6667, 0.8333, 0.4894], ["Ga", 0.5, 0.0, 0.4894], ["Ga", 0.6667, 0.3333, 0.4894], ["Ga", 0.8333, 0.6667, 0.4894], ["Ga", 0.8333, 0.1667, 0.4894], ["N", 0.1667, 0.6667, 0.4757], ["N", 0.3333, 1.0, 0.4757], ["N", 0.1667, 0.1667, 0.4757], ["N", 0.3333, 0.5, 0.4757], ["N", 0.5, 0.8333, 0.4757], ["N", 0.5, 0.3333, 0.4757], ["N", 0.6667, 0.6667, 0.4757], ["N", 0.8333, 1.0, 0.4757], ["N", 0.6667, 0.1667, 0.4757], ["N", 0.8333, 0.5, 0.4757], ["N", 0.0, 0.8333, 0.4757], ["N", 1.0, 0.3333, 0.4757], ["Ga", 0.1667, 0.6667, 0.4338], ["Ga", 0.3333, 1.0, 0.4338], ["Ga", 0.1667, 0.1667, 0.4338], ["Ga", 0.3333, 0.5, 0.4338], ["Ga", 0.5, 0.8333, 0.4338], ["Ga", 0.5, 0.3333, 0.4338], ["Ga", 0.6667, 0.6667, 0.4338], ["Ga", 0.8333, 1.0, 0.4338], ["Ga", 0.6667, 0.1667, 0.4338], ["Ga", 0.8333, 0.5, 0.4338], ["Ga", 0.0, 0.8333, 0.4338], ["Ga", 1.0, 0.3333, 0.4338], ["N", 0.0, 0.5, 0.4201], ["N", 0.1667, 0.8333, 0.4201], ["N", 0.0, 0.0, 0.4201], ["N", 0.1667, 0.3333, 0.4201], ["N", 0.3333, 0.6667, 0.4201], ["N", 0.3333, 0.1667, 0.4201], ["N", 0.5, 0.5, 0.4201], ["N", 0.6667, 0.8333, 0.4201], ["N", 0.5, 0.0, 0.4201], ["N", 0.6667, 0.3333, 0.4201], ["N", 0.8333, 0.6667, 0.4201], ["N", 0.8333, 0.1667, 0.4201], ["Ga", 0.0, 0.5, 0.3782], ["Ga", 0.1667, 0.8333, 0.3782], ["Ga", 0.0, 0.0, 0.3782], ["Ga", 0.1667, 0.3333, 0.3782], ["Ga", 0.3333, 0.6667, 0.3782], ["Ga", 0.3333, 0.1667, 0.3782], ["Ga", 0.5, 0.5, 0.3782], ["Ga", 0.6667, 0.8333, 0.3782], ["Ga", 0.5, 0.0, 0.3782], ["Ga", 0.6667, 0.3333, 0.3782], ["Ga", 0.8333, 0.6667, 0.3782], ["Ga", 0.8333, 0.1667, 0.3782], ["N", 0.1667, 0.6667, 0.3645], ["N", 0.3333, 1.0, 0.3645], ["N", 0.1667, 0.1667, 0.3645], ["N", 0.3333, 0.5, 0.3645], ["N", 0.5, 0.8333, 0.3645], ["N", 0.5, 0.3333, 0.3645], ["N", 0.6667, 0.6667, 0.3645], ["N", 0.8333, 1.0, 0.3645], ["N", 0.6667, 0.1667, 0.3645], ["N", 0.8333, 0.5, 0.3645], ["N", 0.0, 0.8333, 0.3645], ["N", 1.0, 0.3333, 0.3645], ["H", 0.3333, 1.0, 0.3427], ["H", 0.1667, 0.1667, 0.3427], ["H", 0.3333, 0.5, 0.3427], ["H", 0.5, 0.8333, 0.3427], ["H", 0.6667, 0.6667, 0.3427], ["H", 0.6667, 0.1667, 0.3427], ["H", 0.8333, 0.5, 0.3427], ["H", 0.0, 0.8333, 0.3427], ["H", 1.0, 0.3333, 0.3427], ["Ga", 0.0013, 0.4975, 0.9964], ["Ga", 0.1608, 0.828, 0.0014], ["Ga", 0.9925, 0.9942, 0.9991], ["Ga", 0.17, 0.3312, 0.998], ["Ga", 0.331, 0.6648, 0.9973], ["Ga", 0.3257, 0.1599, 0.0014], ["Ga", 0.5021, 0.495, 0.9979], ["Ga", 0.6589, 0.8284, 0.9996], ["Ga", 0.4923, 0.9956, 0.0012], ["Ga", 0.6628, 0.3234, 0.001], ["Ga", 0.8345, 0.6658, 0.0006], ["Ga", 0.8328, 0.163, 0.0025], ["N", 0.1642, 0.662, 0.0129], ["N", 0.3257, 0.9944, 0.0152], ["N", 0.1584, 0.1615, 0.0137], ["N", 0.3369, 0.5003, 0.0118], ["N", 0.4937, 0.8286, 0.0138], ["N", 0.4967, 0.3277, 0.0138], ["N", 0.6648, 0.6632, 0.0127], ["N", 0.8273, 0.9923, 0.0145], ["N", 0.6632, 0.16, 0.0146], ["N", 0.8329, 0.495, 0.0125], ["N", 0.997, 0.8314, 0.0143], ["N", 0.003, 0.3343, 0.0129], ["Ga", 0.1666, 0.6654, 0.0549], ["Ga", 0.3324, 0.9994, 0.0562], ["Ga", 0.1649, 0.1661, 0.0552], ["Ga", 0.3341, 0.5005, 0.0543], ["Ga", 0.4989, 0.8322, 0.0553], ["Ga", 0.4996, 0.3331, 0.0554], ["Ga", 0.6661, 0.6662, 0.0549], ["Ga", 0.8327, 0.9984, 0.0557], ["Ga", 0.6661, 0.1657, 0.056], ["Ga", 0.8344, 0.4994, 0.0548], ["Ga", 0.9998, 0.8337, 0.0558], ["Ga", 0.0016, 0.3348, 0.0548], ["N", 0.0, 0.5, 0.0693], ["N", 0.1667, 0.8333, 0.0693], ["N", 0.0, 0.0, 0.0693], ["N", 0.1667, 0.3333, 0.0693], ["N", 0.3333, 0.6667, 0.0693], ["N", 0.3333, 0.1667, 0.0693], ["N", 0.5, 0.5, 0.0693], ["N", 0.6667, 0.8333, 0.0693], ["N", 0.5, 0.0, 0.0693], ["N", 0.6667, 0.3333, 0.0693], ["N", 0.8333, 0.6667, 0.0693], ["N", 0.8333, 0.1667, 0.0693], ["Ga", 0.0, 0.5, 0.1112], ["Ga", 0.1667, 0.8333, 0.1112], ["Ga", 0.0, 0.0, 0.1112], ["Ga", 0.1667, 0.3333, 0.1112], ["Ga", 0.3333, 0.6667, 0.1112], ["Ga", 0.3333, 0.1667, 0.1112], ["Ga", 0.5, 0.5, 0.1112], ["Ga", 0.6667, 0.8333, 0.1112], ["Ga", 0.5, 0.0, 0.1112], ["Ga", 0.6667, 0.3333, 0.1112], ["Ga", 0.8333, 0.6667, 0.1112], ["Ga", 0.8333, 0.1667, 0.1112], ["N", 0.1667, 0.6667, 0.1249], ["N", 0.3333, 1.0, 0.1249], ["N", 0.1667, 0.1667, 0.1249], ["N", 0.3333, 0.5, 0.1249], ["N", 0.5, 0.8333, 0.1249], ["N", 0.5, 0.3333, 0.1249], ["N", 0.6667, 0.6667, 0.1249], ["N", 0.8333, 1.0, 0.1249], ["N", 0.6667, 0.1667, 0.1249], ["N", 0.8333, 0.5, 0.1249], ["N", 0.0, 0.8333, 0.1249], ["N", 1.0, 0.3333, 0.1249], ["Ga", 0.1667, 0.6667, 0.1668], ["Ga", 0.3333, 1.0, 0.1668], ["Ga", 0.1667, 0.1667, 0.1668], ["Ga", 0.3333, 0.5, 0.1668], ["Ga", 0.5, 0.8333, 0.1668], ["Ga", 0.5, 0.3333, 0.1668], ["Ga", 0.6667, 0.6667, 0.1668], ["Ga", 0.8333, 1.0, 0.1668], ["Ga", 0.6667, 0.1667, 0.1668], ["Ga", 0.8333, 0.5, 0.1668], ["Ga", 0.0, 0.8333, 0.1668], ["Ga", 1.0, 0.3333, 0.1668], ["N", 0.0, 0.5, 0.1805], ["N", 0.1667, 0.8333, 0.1805], ["N", 0.0, 0.0, 0.1805], ["N", 0.1667, 0.3333, 0.1805], ["N", 0.3333, 0.6667, 0.1805], ["N", 0.3333, 0.1667, 0.1805], ["N", 0.5, 0.5, 0.1805], ["N", 0.6667, 0.8333, 0.1805], ["N", 0.5, 0.0, 0.1805], ["N", 0.6667, 0.3333, 0.1805], ["N", 0.8333, 0.6667, 0.1805], ["N", 0.8333, 0.1667, 0.1805], ["Ga", 0.0, 0.5, 0.2224], ["Ga", 0.1667, 0.8333, 0.2224], ["Ga", 0.0, 0.0, 0.2224], ["Ga", 0.1667, 0.3333, 0.2224], ["Ga", 0.3333, 0.6667, 0.2224], ["Ga", 0.3333, 0.1667, 0.2224], ["Ga", 0.5, 0.5, 0.2224], ["Ga", 0.6667, 0.8333, 0.2224], ["Ga", 0.5, 0.0, 0.2224], ["Ga", 0.6667, 0.3333, 0.2224], ["Ga", 0.8333, 0.6667, 0.2224], ["Ga", 0.8333, 0.1667, 0.2224], ["N", 0.1667, 0.6667, 0.2361], ["N", 0.3333, 1.0, 0.2361], ["N", 0.1667, 0.1667, 0.2361], ["N", 0.3333, 0.5, 0.2361], ["N", 0.5, 0.8333, 0.2361], ["N", 0.5, 0.3333, 0.2361], ["N", 0.6667, 0.6667, 0.2361], ["N", 0.8333, 1.0, 0.2361], ["N", 0.6667, 0.1667, 0.2361], ["N", 0.8333, 0.5, 0.2361], ["N", 0.0, 0.8333, 0.2361], ["N", 1.0, 0.3333, 0.2361], ["H", 0.3333, 1.0, 0.2579], ["H", 0.1667, 0.1667, 0.2579], ["H", 0.3333, 0.5, 0.2579], ["H", 0.5, 0.8333, 0.2579], ["H", 0.6667, 0.6667, 0.2579], ["H", 0.6667, 0.1667, 0.2579], ["H", 0.8333, 0.5, 0.2579], ["H", 0.0, 0.8333, 0.2579], ["H", 1.0, 0.3333, 0.2579], ["Ga", 0.634, 0.1395, 0.8326], ["O", 0.2256, 0.0233, 0.6854], ["O", 0.741, 0.4886, 0.9094], ["O", 0.637, 0.8363, 0.9601], ["Ga", 0.8151, 0.6628, 0.7693], ["Ga", 0.3047, 0.994, 0.9432], ["Ga", 0.0601, 0.68, 0.8662], ["O", 0.5279, 0.5228, 0.6393], ["O", 0.5331, 0.0493, 0.8634], ["Ga", 0.1969, 0.1657, 0.6667], ["O", 0.3175, 0.5208, 0.808], ["O", 0.5924, 0.9393, 0.7401], ["O", 0.745, 0.9344, 0.6897], ["O", 0.1541, 0.4614, 0.6892], ["O", 0.92, 0.1021, 0.737], ["Y", 0.6989, 0.0019, 0.8825], ["O", 0.985, 0.98, 0.8097], ["Ga", 0.163, 0.3362, 0.8032], ["Ga", 0.2748, 0.5971, 0.7716], ["Ga", 0.9037, 0.0887, 0.8246], ["O", 0.0322, 0.5044, 0.9565], ["O", 0.2659, 0.2448, 0.8001], ["O", 0.7267, 0.2196, 0.7604], ["O", 0.8445, 0.9334, 0.8552], ["O", 0.7897, 0.1387, 0.8436], ["O", 0.048, 0.4176, 0.8956], ["O", 0.3144, 0.8454, 0.9193], ["O", 0.9433, 0.9511, 0.9603], ["O", 0.1644, 0.816, 0.6368], ["Ga", 0.7958, 0.9884, 0.9456], ["O", 0.9153, 0.4983, 0.859], ["O", 0.5039, 0.7311, 0.8388], ["O", 0.9183, 0.4361, 0.716], ["O", 0.9744, 0.8918, 0.7094], ["Y", 0.0357, 0.026, 0.8875], ["O", 0.3102, 0.3166, 0.6906], ["O", 0.0429, 0.4982, 0.6396], ["O", 0.0327, 0.1742, 0.6795], ["O", 0.8338, 0.5326, 0.7959], ["O", 0.2848, 0.5356, 0.8641], ["Ga", 0.448, 0.7856, 0.7196], ["O", 0.7439, 0.6242, 0.8518], ["O", 0.2297, 0.9675, 0.7955], ["O", 0.7645, 0.9957, 0.7906], ["O", 0.7164, 0.7018, 0.8003], ["Ga", 0.8296, 0.9173, 0.722], ["O", 0.2268, 0.1632, 0.7436], ["O", 0.4987, 0.244, 0.7753], ["O", 0.1791, 0.2594, 0.901], ["O", 0.8673, 0.7956, 0.9053], ["Ga", 0.1716, 0.0716, 0.8195], ["O", 0.1968, 0.3332, 0.9591], ["O", 0.4527, 0.4728, 0.7522], ["O", 0.7114, 0.4815, 0.7491], ["Ga", 0.6987, 0.491, 0.9473], ["O", 0.1126, 0.704, 0.6882], ["O", 0.1475, 0.9607, 0.9161], ["O", 0.1374, 0.8189, 0.9609], ["O", 0.6406, 0.3324, 0.6424], ["O", 0.5289, 0.4752, 0.9585], ["Ga", 0.5858, 0.9104, 0.7805], ["O", 0.9911, 0.9866, 0.6407], ["Y", 0.334, 0.979, 0.8813], ["Y", 0.4506, 0.1199, 0.6692], ["O", 0.6645, 0.3116, 0.8214], ["Ga", 0.7871, 0.4976, 0.8344], ["Ga", 0.8599, 0.0275, 0.66], ["Ga", 0.5277, 0.6451, 0.8066], ["O", 0.6699, 0.3199, 0.9609], ["Ga", 0.4073, 0.0544, 0.7824], ["O", 0.4455, 0.1491, 0.9167], ["O", 0.6784, 0.8813, 0.6377], ["O", 0.0113, 0.7665, 0.7653], ["Ga", 0.8915, 0.4498, 0.8993], ["Y", 0.0114, 0.2956, 0.9339], ["O", 0.0932, 0.2427, 0.8418], ["Ga", 0.4629, 0.639, 0.8789], ["Y", 0.1353, 0.277, 0.7232], ["O", 0.6126, 0.2268, 0.7052], ["O", 0.2636, 0.6765, 0.7355], ["O", 0.005, 0.7553, 0.8329], ["Y", 0.1651, 0.9525, 0.7339], ["O", 0.9734, 0.2443, 0.7968], ["O", 0.3915, 0.0057, 0.7438], ["O", 0.2433, 0.769, 0.8553], ["Ga", 0.1787, 0.6742, 0.6541], ["Ga", 0.9787, 0.8235, 0.9387], ["O", 0.447, 0.8924, 0.689], ["O", 0.3283, 0.6881, 0.9575], ["Ga", 0.696, 0.3564, 0.7806], ["Ga", 0.0394, 0.3362, 0.6582], ["Ga", 0.1027, 0.7684, 0.7992], ["O", 0.7854, 0.2692, 0.9107], ["O", 0.8353, 0.6567, 0.6414], ["Ga", 0.3695, 0.2969, 0.7658], ["O", 0.1701, 0.4116, 0.7612], ["Ga", 0.0999, 0.5672, 0.7128], ["Ga", 0.6197, 0.1788, 0.932], ["O", 0.8897, 0.0709, 0.9114], ["O", 0.8479, 0.1563, 0.964], ["Ga", 0.4788, 0.8447, 0.9376], ["O", 0.631, 0.0183, 0.9257], ["O", 0.4911, 0.6539, 0.7048], ["O", 0.3534, 0.692, 0.6419], ["O", 0.2998, 0.1398, 0.9627], ["Ga", 0.5887, 0.5791, 0.7262], ["O", 0.1935, 0.3479, 0.6383], ["O", 0.6702, 0.514, 0.6951], ["O", 0.2062, 0.0458, 0.8561], ["Ga", 0.1635, 0.6798, 0.9389], ["Ga", 0.3029, 0.6628, 0.8347], ["Ga", 0.531, 0.8739, 0.6571], ["O", 0.8735, 0.1871, 0.6405], ["Ga", 0.8542, 0.803, 0.831], ["Ga", 0.8552, 0.1548, 0.7676], ["O", 0.2084, 0.6783, 0.7997], ["Ga", 0.6725, 0.5044, 0.6554], ["O", 0.5268, 0.7941, 0.8997], ["O", 0.0352, 0.6501, 0.9061], ["Y", 0.3514, 0.3091, 0.932], ["Ga", 0.1437, 0.3592, 0.8734], ["Y", 0.0161, 0.828, 0.6684], ["O", 0.4611, 0.9969, 0.9628], ["Y", 0.3682, 0.5068, 0.6694], ["Ga", 0.5821, 0.1019, 0.7337], ["O", 0.3244, 0.1707, 0.6391], ["O", 0.5276, 0.5321, 0.8939], ["O", 0.7393, 0.7409, 0.7413], ["O", 0.5244, 0.0128, 0.8017], ["O", 0.5049, 0.0083, 0.638], ["O", 0.4755, 0.7229, 0.7762], ["Ga", 0.7218, 0.628, 0.8918], ["O", 0.8444, 0.6575, 0.9606], ["Ga", 0.7454, 0.414, 0.7153]]}, "structure_after_r2scan": {"lattice_angstrom": [[9.567, 5.524, 0.0], [-9.567, 5.524, 0.0], [0.0, 0.0, 46.716]], "sites_fractional": [["Ga", 0.0035, 0.5009, 0.6], ["Ga", 0.1706, 0.8365, 0.5992], ["Ga", 0.0013, 0.0014, 0.601], ["Ga", 0.1721, 0.3369, 0.5995], ["Ga", 0.3373, 0.6718, 0.6002], ["Ga", 0.3329, 0.1714, 0.6003], ["Ga", 0.5049, 0.5053, 0.6002], ["Ga", 0.67, 0.84, 0.5997], ["Ga", 0.502, 0.0064, 0.5986], ["Ga", 0.6652, 0.335, 0.6033], ["Ga", 0.8378, 0.6706, 0.6021], ["Ga", 0.8381, 0.1716, 0.6008], ["N", 0.1702, 0.6683, 0.5864], ["N", 0.3347, 0.0053, 0.5862], ["N", 0.1658, 0.1676, 0.5865], ["N", 0.3387, 0.5064, 0.587], ["N", 0.5012, 0.8371, 0.5864], ["N", 0.5019, 0.3371, 0.587], ["N", 0.6725, 0.6731, 0.5873], ["N", 0.8376, 0.0052, 0.5867], ["N", 0.672, 0.1738, 0.5875], ["N", 0.8346, 0.5011, 0.5884], ["N", 0.0017, 0.8354, 0.5871], ["N", 0.0041, 0.3358, 0.5863], ["Ga", 0.1672, 0.6666, 0.5448], ["Ga", 0.3333, 0.0009, 0.5447], ["Ga", 0.1663, 0.1663, 0.545], ["Ga", 0.3343, 0.501, 0.545], ["Ga", 0.5, 0.8335, 0.5447], ["Ga", 0.5006, 0.3336, 0.5453], ["Ga", 0.6679, 0.6676, 0.5453], ["Ga", 0.8344, 0.0011, 0.5451], ["Ga", 0.6682, 0.1687, 0.5454], ["Ga", 0.8329, 0.4998, 0.5459], ["Ga", 0.9995, 0.8334, 0.5453], ["Ga", 0.0004, 0.3334, 0.5449], ["N", 0.0, 0.5, 0.5313], ["N", 0.1667, 0.8333, 0.5313], ["N", 0.0, 0.0, 0.5313], ["N", 0.1667, 0.3333, 0.5313], ["N", 0.3333, 0.6667, 0.5313], ["N", 0.3333, 0.1667, 0.5313], ["N", 0.5, 0.5, 0.5313], ["N", 0.6667, 0.8333, 0.5313], ["N", 0.5, 0.0, 0.5313], ["N", 0.6667, 0.3333, 0.5313], ["N", 0.8333, 0.6667, 0.5313], ["N", 0.8333, 0.1667, 0.5313], ["Ga", 0.0, 0.5, 0.4894], ["Ga", 0.1667, 0.8333, 0.4894], ["Ga", 0.0, 0.0, 0.4894], ["Ga", 0.1667, 0.3333, 0.4894], ["Ga", 0.3333, 0.6667, 0.4894], ["Ga", 0.3333, 0.1667, 0.4894], ["Ga", 0.5, 0.5, 0.4894], ["Ga", 0.6667, 0.8333, 0.4894], ["Ga", 0.5, 0.0, 0.4894], ["Ga", 0.6667, 0.3333, 0.4894], ["Ga", 0.8333, 0.6667, 0.4894], ["Ga", 0.8333, 0.1667, 0.4894], ["N", 0.1667, 0.6667, 0.4757], ["N", 0.3333, 1.0, 0.4757], ["N", 0.1667, 0.1667, 0.4757], ["N", 0.3333, 0.5, 0.4757], ["N", 0.5, 0.8333, 0.4757], ["N", 0.5, 0.3333, 0.4757], ["N", 0.6667, 0.6667, 0.4757], ["N", 0.8333, 1.0, 0.4757], ["N", 0.6667, 0.1667, 0.4757], ["N", 0.8333, 0.5, 0.4757], ["N", 0.0, 0.8333, 0.4757], ["N", 1.0, 0.3333, 0.4757], ["Ga", 0.1667, 0.6667, 0.4338], ["Ga", 0.3333, 1.0, 0.4338], ["Ga", 0.1667, 0.1667, 0.4338], ["Ga", 0.3333, 0.5, 0.4338], ["Ga", 0.5, 0.8333, 0.4338], ["Ga", 0.5, 0.3333, 0.4338], ["Ga", 0.6667, 0.6667, 0.4338], ["Ga", 0.8333, 1.0, 0.4338], ["Ga", 0.6667, 0.1667, 0.4338], ["Ga", 0.8333, 0.5, 0.4338], ["Ga", 0.0, 0.8333, 0.4338], ["Ga", 1.0, 0.3333, 0.4338], ["N", 0.0, 0.5, 0.4201], ["N", 0.1667, 0.8333, 0.4201], ["N", 0.0, 0.0, 0.4201], ["N", 0.1667, 0.3333, 0.4201], ["N", 0.3333, 0.6667, 0.4201], ["N", 0.3333, 0.1667, 0.4201], ["N", 0.5, 0.5, 0.4201], ["N", 0.6667, 0.8333, 0.4201], ["N", 0.5, 0.0, 0.4201], ["N", 0.6667, 0.3333, 0.4201], ["N", 0.8333, 0.6667, 0.4201], ["N", 0.8333, 0.1667, 0.4201], ["Ga", 0.0, 0.5, 0.3782], ["Ga", 0.1667, 0.8333, 0.3782], ["Ga", 0.0, 0.0, 0.3782], ["Ga", 0.1667, 0.3333, 0.3782], ["Ga", 0.3333, 0.6667, 0.3782], ["Ga", 0.3333, 0.1667, 0.3782], ["Ga", 0.5, 0.5, 0.3782], ["Ga", 0.6667, 0.8333, 0.3782], ["Ga", 0.5, 0.0, 0.3782], ["Ga", 0.6667, 0.3333, 0.3782], ["Ga", 0.8333, 0.6667, 0.3782], ["Ga", 0.8333, 0.1667, 0.3782], ["N", 0.1667, 0.6667, 0.3645], ["N", 0.3333, 1.0, 0.3645], ["N", 0.1667, 0.1667, 0.3645], ["N", 0.3333, 0.5, 0.3645], ["N", 0.5, 0.8333, 0.3645], ["N", 0.5, 0.3333, 0.3645], ["N", 0.6667, 0.6667, 0.3645], ["N", 0.8333, 1.0, 0.3645], ["N", 0.6667, 0.1667, 0.3645], ["N", 0.8333, 0.5, 0.3645], ["N", 0.0, 0.8333, 0.3645], ["N", 1.0, 0.3333, 0.3645], ["H", 0.3333, 1.0, 0.3427], ["H", 0.1667, 0.1667, 0.3427], ["H", 0.3333, 0.5, 0.3427], ["H", 0.5, 0.8333, 0.3427], ["H", 0.6667, 0.6667, 0.3427], ["H", 0.6667, 0.1667, 0.3427], ["H", 0.8333, 0.5, 0.3427], ["H", 0.0, 0.8333, 0.3427], ["H", 1.0, 0.3333, 0.3427], ["Ga", 0.0019, 0.4983, 0.9971], ["Ga", 0.1614, 0.8284, 0.0017], ["Ga", 0.9929, 0.9943, 0.9993], ["Ga", 0.1705, 0.3316, 0.9989], ["Ga", 0.3324, 0.6661, 0.9976], ["Ga", 0.3256, 0.1596, 0.0017], ["Ga", 0.5023, 0.495, 0.9982], ["Ga", 0.6589, 0.828, 0.9995], ["Ga", 0.4943, 0.9989, 0.0011], ["Ga", 0.6636, 0.3247, 0.0012], ["Ga", 0.8348, 0.6662, 0.0006], ["Ga", 0.8327, 0.1626, 0.0029], ["N", 0.1656, 0.6628, 0.0131], ["N", 0.3264, 0.9943, 0.0152], ["N", 0.1586, 0.1615, 0.014], ["N", 0.3379, 0.5015, 0.012], ["N", 0.495, 0.831, 0.0134], ["N", 0.4967, 0.3276, 0.0138], ["N", 0.6652, 0.6634, 0.0128], ["N", 0.8273, 0.9917, 0.0145], ["N", 0.6646, 0.1617, 0.0148], ["N", 0.8336, 0.4963, 0.0128], ["N", 0.9975, 0.8315, 0.0143], ["N", 0.0029, 0.3342, 0.013], ["Ga", 0.1668, 0.6656, 0.055], ["Ga", 0.3324, 0.9993, 0.0562], ["Ga", 0.1648, 0.166, 0.0554], ["Ga", 0.3344, 0.5007, 0.0545], ["Ga", 0.4991, 0.8327, 0.0551], ["Ga", 0.4995, 0.333, 0.0555], ["Ga", 0.6662, 0.6663, 0.055], ["Ga", 0.8326, 0.9982, 0.0557], ["Ga", 0.6661, 0.166, 0.0561], ["Ga", 0.8344, 0.4996, 0.055], ["Ga", 0.9998, 0.8337, 0.0558], ["Ga", 0.0015, 0.3347, 0.055], ["N", 0.0, 0.5, 0.0693], ["N", 0.1667, 0.8333, 0.0693], ["N", 0.0, 0.0, 0.0693], ["N", 0.1667, 0.3333, 0.0693], ["N", 0.3333, 0.6667, 0.0693], ["N", 0.3333, 0.1667, 0.0693], ["N", 0.5, 0.5, 0.0693], ["N", 0.6667, 0.8333, 0.0693], ["N", 0.5, 0.0, 0.0693], ["N", 0.6667, 0.3333, 0.0693], ["N", 0.8333, 0.6667, 0.0693], ["N", 0.8333, 0.1667, 0.0693], ["Ga", 0.0, 0.5, 0.1112], ["Ga", 0.1667, 0.8333, 0.1112], ["Ga", 0.0, 0.0, 0.1112], ["Ga", 0.1667, 0.3333, 0.1112], ["Ga", 0.3333, 0.6667, 0.1112], ["Ga", 0.3333, 0.1667, 0.1112], ["Ga", 0.5, 0.5, 0.1112], ["Ga", 0.6667, 0.8333, 0.1112], ["Ga", 0.5, 0.0, 0.1112], ["Ga", 0.6667, 0.3333, 0.1112], ["Ga", 0.8333, 0.6667, 0.1112], ["Ga", 0.8333, 0.1667, 0.1112], ["N", 0.1667, 0.6667, 0.1249], ["N", 0.3333, 1.0, 0.1249], ["N", 0.1667, 0.1667, 0.1249], ["N", 0.3333, 0.5, 0.1249], ["N", 0.5, 0.8333, 0.1249], ["N", 0.5, 0.3333, 0.1249], ["N", 0.6667, 0.6667, 0.1249], ["N", 0.8333, 1.0, 0.1249], ["N", 0.6667, 0.1667, 0.1249], ["N", 0.8333, 0.5, 0.1249], ["N", 0.0, 0.8333, 0.1249], ["N", 1.0, 0.3333, 0.1249], ["Ga", 0.1667, 0.6667, 0.1668], ["Ga", 0.3333, 1.0, 0.1668], ["Ga", 0.1667, 0.1667, 0.1668], ["Ga", 0.3333, 0.5, 0.1668], ["Ga", 0.5, 0.8333, 0.1668], ["Ga", 0.5, 0.3333, 0.1668], ["Ga", 0.6667, 0.6667, 0.1668], ["Ga", 0.8333, 1.0, 0.1668], ["Ga", 0.6667, 0.1667, 0.1668], ["Ga", 0.8333, 0.5, 0.1668], ["Ga", 0.0, 0.8333, 0.1668], ["Ga", 1.0, 0.3333, 0.1668], ["N", 0.0, 0.5, 0.1805], ["N", 0.1667, 0.8333, 0.1805], ["N", 0.0, 0.0, 0.1805], ["N", 0.1667, 0.3333, 0.1805], ["N", 0.3333, 0.6667, 0.1805], ["N", 0.3333, 0.1667, 0.1805], ["N", 0.5, 0.5, 0.1805], ["N", 0.6667, 0.8333, 0.1805], ["N", 0.5, 0.0, 0.1805], ["N", 0.6667, 0.3333, 0.1805], ["N", 0.8333, 0.6667, 0.1805], ["N", 0.8333, 0.1667, 0.1805], ["Ga", 0.0, 0.5, 0.2224], ["Ga", 0.1667, 0.8333, 0.2224], ["Ga", 0.0, 0.0, 0.2224], ["Ga", 0.1667, 0.3333, 0.2224], ["Ga", 0.3333, 0.6667, 0.2224], ["Ga", 0.3333, 0.1667, 0.2224], ["Ga", 0.5, 0.5, 0.2224], ["Ga", 0.6667, 0.8333, 0.2224], ["Ga", 0.5, 0.0, 0.2224], ["Ga", 0.6667, 0.3333, 0.2224], ["Ga", 0.8333, 0.6667, 0.2224], ["Ga", 0.8333, 0.1667, 0.2224], ["N", 0.1667, 0.6667, 0.2361], ["N", 0.3333, 1.0, 0.2361], ["N", 0.1667, 0.1667, 0.2361], ["N", 0.3333, 0.5, 0.2361], ["N", 0.5, 0.8333, 0.2361], ["N", 0.5, 0.3333, 0.2361], ["N", 0.6667, 0.6667, 0.2361], ["N", 0.8333, 1.0, 0.2361], ["N", 0.6667, 0.1667, 0.2361], ["N", 0.8333, 0.5, 0.2361], ["N", 0.0, 0.8333, 0.2361], ["N", 1.0, 0.3333, 0.2361], ["H", 0.3333, 1.0, 0.2579], ["H", 0.1667, 0.1667, 0.2579], ["H", 0.3333, 0.5, 0.2579], ["H", 0.5, 0.8333, 0.2579], ["H", 0.6667, 0.6667, 0.2579], ["H", 0.6667, 0.1667, 0.2579], ["H", 0.8333, 0.5, 0.2579], ["H", 0.0, 0.8333, 0.2579], ["H", 1.0, 0.3333, 0.2579], ["Ga", 0.634, 0.1474, 0.8329], ["O", 0.2264, 0.0328, 0.6868], ["O", 0.74, 0.4904, 0.9092], ["O", 0.6367, 0.8314, 0.9597], ["Ga", 0.8193, 0.6743, 0.7694], ["Ga", 0.3047, 0.9958, 0.9433], ["Ga", 0.062, 0.6798, 0.8666], ["O", 0.5231, 0.5261, 0.6397], ["O", 0.535, 0.0568, 0.864], ["Ga", 0.195, 0.1728, 0.6662], ["O", 0.2774, 0.5137, 0.8027], ["O", 0.5947, 0.9509, 0.7407], ["O", 0.7467, 0.9326, 0.6901], ["O", 0.1525, 0.4683, 0.6872], ["O", 0.9182, 0.1066, 0.7377], ["Y", 0.7008, 0.0105, 0.8827], ["O", 0.9852, 0.9839, 0.8113], ["Ga", 0.1561, 0.3331, 0.8122], ["Ga", 0.2538, 0.6096, 0.7695], ["Ga", 0.8933, 0.0837, 0.8243], ["O", 0.0345, 0.5055, 0.9573], ["O", 0.2694, 0.2556, 0.8058], ["O", 0.7266, 0.2287, 0.7612], ["O", 0.8343, 0.932, 0.8553], ["O", 0.7911, 0.1476, 0.8434], ["O", 0.0478, 0.4233, 0.8978], ["O", 0.3166, 0.8459, 0.9199], ["O", 0.9427, 0.9494, 0.9606], ["O", 0.1625, 0.8134, 0.6379], ["Ga", 0.7956, 0.9851, 0.9455], ["O", 0.9161, 0.4996, 0.8593], ["O", 0.4932, 0.7061, 0.8334], ["O", 0.9081, 0.4439, 0.7138], ["O", 0.9789, 0.8983, 0.7112], ["Y", 0.0331, 0.0265, 0.8877], ["O", 0.3058, 0.3207, 0.6916], ["O", 0.0385, 0.4965, 0.639], ["O", 0.0284, 0.1766, 0.6797], ["O", 0.8367, 0.5398, 0.7952], ["O", 0.2803, 0.5268, 0.8611], ["Ga", 0.4488, 0.7956, 0.7205], ["O", 0.744, 0.6255, 0.8518], ["O", 0.2319, 0.9796, 0.7959], ["O", 0.7621, 0.0042, 0.7911], ["O", 0.7207, 0.7091, 0.7997], ["Ga", 0.8327, 0.9234, 0.7223], ["O", 0.2305, 0.1894, 0.747], ["O", 0.4978, 0.2569, 0.7777], ["O", 0.1763, 0.2595, 0.9026], ["O", 0.8657, 0.7965, 0.9054], ["Ga", 0.1715, 0.0733, 0.8212], ["O", 0.1945, 0.3329, 0.96], ["O", 0.4742, 0.502, 0.7653], ["O", 0.7042, 0.4922, 0.7486], ["Ga", 0.6981, 0.4909, 0.9472], ["O", 0.1076, 0.6998, 0.6896], ["O", 0.1455, 0.9604, 0.9163], ["O", 0.14, 0.8197, 0.9612], ["O", 0.6385, 0.338, 0.6429], ["O", 0.5279, 0.474, 0.9588], ["Ga", 0.5823, 0.9182, 0.7808], ["O", 0.9909, 0.9879, 0.6413], ["Y", 0.3346, 0.9786, 0.8816], ["Y", 0.4503, 0.1252, 0.6694], ["O", 0.6684, 0.3202, 0.8217], ["Ga", 0.7924, 0.5043, 0.834], ["Ga", 0.856, 0.0262, 0.6599], ["Ga", 0.5249, 0.636, 0.7982], ["O", 0.6729, 0.3229, 0.9613], ["Ga", 0.4104, 0.0663, 0.7828], ["O", 0.4423, 0.1478, 0.9169], ["O", 0.6739, 0.8833, 0.6381], ["O", 0.0127, 0.783, 0.766], ["Ga", 0.8858, 0.4468, 0.8994], ["Y", 0.0086, 0.2956, 0.9355], ["O", 0.0782, 0.2348, 0.8462], ["Ga", 0.4656, 0.6374, 0.8738], ["Y", 0.1257, 0.282, 0.722], ["O", 0.607, 0.2347, 0.7055], ["O", 0.2684, 0.7136, 0.7356], ["O", 0.0051, 0.7604, 0.8341], ["Y", 0.171, 0.9717, 0.7352], ["O", 0.9841, 0.2471, 0.796], ["O", 0.3962, 0.0248, 0.7444], ["O", 0.2449, 0.7635, 0.8558], ["Ga", 0.17, 0.6669, 0.6558], ["Ga", 0.9787, 0.8228, 0.9386], ["O", 0.455, 0.9008, 0.6892], ["O", 0.3307, 0.6894, 0.9575], ["Ga", 0.6957, 0.3658, 0.7806], ["Ga", 0.0361, 0.3375, 0.6576], ["Ga", 0.1007, 0.7819, 0.7997], ["O", 0.78, 0.2659, 0.9118], ["O", 0.8344, 0.6614, 0.6423], ["Ga", 0.3677, 0.3106, 0.7712], ["O", 0.1335, 0.4546, 0.7472], ["Ga", 0.0986, 0.5606, 0.7158], ["Ga", 0.6128, 0.1701, 0.9342], ["O", 0.8892, 0.0725, 0.9117], ["O", 0.8431, 0.1515, 0.9644], ["Ga", 0.4781, 0.8311, 0.9345], ["O", 0.6266, 0.0098, 0.9258], ["O", 0.4769, 0.6452, 0.7097], ["O", 0.35, 0.6926, 0.6426], ["O", 0.2931, 0.1377, 0.9632], ["Ga", 0.5886, 0.5865, 0.7296], ["O", 0.1922, 0.3459, 0.6388], ["O", 0.6565, 0.5189, 0.6955], ["O", 0.2059, 0.0464, 0.8575], ["Ga", 0.1629, 0.6798, 0.939], ["Ga", 0.2966, 0.6588, 0.8318], ["Ga", 0.5208, 0.8737, 0.6557], ["O", 0.8704, 0.1863, 0.6404], ["Ga", 0.8484, 0.8032, 0.8314], ["Ga", 0.8557, 0.1638, 0.7678], ["O", 0.2038, 0.6938, 0.7992], ["Ga", 0.6692, 0.5109, 0.6556], ["O", 0.5228, 0.7922, 0.8956], ["O", 0.0342, 0.6521, 0.9066], ["Y", 0.3484, 0.3071, 0.9329], ["Ga", 0.1421, 0.3626, 0.8762], ["Y", 0.0203, 0.8303, 0.6701], ["O", 0.4707, 0.0204, 0.9631], ["Y", 0.3682, 0.512, 0.6707], ["Ga", 0.5849, 0.1118, 0.7335], ["O", 0.3224, 0.1724, 0.6394], ["O", 0.5271, 0.5371, 0.8931], ["O", 0.7384, 0.7517, 0.7427], ["O", 0.5226, 0.0201, 0.8027], ["O", 0.4997, 0.0118, 0.6377], ["O", 0.4624, 0.7334, 0.7757], ["Ga", 0.7204, 0.6299, 0.8916], ["O", 0.8448, 0.6573, 0.9606], ["Ga", 0.7392, 0.4236, 0.7141]]}, "definitions": "The barrier for holes is the channel's valence edge less the insulator's, and that for electrons is the insulator's conduction edge less the channel's. By our own rule, the glass's valence edge passes over one filled level for every 20 anions, which in oxides usually puts it 0.2 to 0.7 eV under the highest, and with nitrogen can put it further. Its conduction edge passes over up to as many empty levels that are spread over fewer than ten atoms.", "run_times": ["r²SCAN and HSE06 on the channel's crystal (4 atoms): 11 s on 16 vCPUs (Intel Xeon).", "melt, quench and vibrations of the glass with PET-MAD, 6 runs (115 atoms): 2,628 to 3,649 s each on 4 vCPUs (AMD EPYC).", "r²SCAN relaxation of the glass in the DFT code, 6 runs (115 atoms): 201 to 495 s each on 16 vCPUs (AMD EPYC).", "levels of the glass in the DFT code, once with HSE06 and twice with dielectric-dependent PBE0, 6 runs (115 atoms): 337 to 720 s each on 16 vCPUs (AMD EPYC, Intel Xeon).", "melt and quench of the insulator on the channel with PET-MAD, 10 runs (302 atoms): 763 to 1,830 s each on 16 vCPUs (AMD EPYC, Intel Xeon).", "r²SCAN relaxation of the stack in the DFT code, 10 runs (392 atoms): 367 to 997 s each on 16 vCPUs (Intel Xeon)."]}